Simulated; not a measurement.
{"formula": "TiPd12Cu3", "space_group": "P4/mmm", "property": "optical response and colour of a metal", "method": {"name": "r²SCAN", "program": "dft", "known_error": "In our tests on 21 metals, its reflectance near 633 nm missed the measured one by 4 percentage points in the median, but by 19 to 28 in copper, TiN and AuAl₂, and in an earlier test by 38 in VN."}, "notes": ["The spectrum is that of independent particles, without local fields or spin–orbit coupling. The free electrons' damping isn't calculated, but taken as 0.1 eV. The transitions between bands are smeared by 0.1 eV, and their lifetimes, which would smooth peaks and dips, are left out.", "A reflectance is a flat surface's at normal incidence, and the colour is that of its mirror reflection in daylight. They and ε are means over polarisations. The film is free-standing and has that mean ε, and the sunlight is AM1.5G. The sphere is far smaller than the wavelength, and a value for a range is a mean over photon energy.", "The lowest plasmon is taken as the first energy at which ε₁ rises through zero with an ε₂ under 2, or under 5 if that zero is sharp. The strongest peak of energy loss can lie far higher. Over 8 eV ε₁ often grazes zero, so the plasmon can be many eV wide, and another zero could have counted. Its energy hasn't been tested against measurement."], "structure": {"cell": {"a": 3.858, "c": 15.376}, "sites": [["Ti", "1a", 0, 0, 0], ["Pd", "1c", 0.5, 0.5, 0], ["Pd", "1d", 0.5, 0.5, 0.5], ["Pd", "2h", 0.5, 0.5, 0.2513], ["Pd", "4i", 0, 0.5, 0.1254], ["Pd", "4i", 0, 0.5, 0.3765], ["Cu", "1b", 0, 0, 0.5], ["Cu", "2g", 0, 0, 0.253]], "relaxed_in": "r²SCAN", "starting_structure": "a calculated one from the Alexandria database"}, "values": {"unscreened_plasma_energy_of_free_electrons_eV": 4.09, "least_unscreened_plasma_energy_over_polarisations_eV": 3.36, "polarisation_of_plasmon_and_onset": "across c", "lowest_plasmon_eV": 8.02, "interband_onset_eV": null, "reflectance_percent": {"450 nm": 60, "550 nm": 64, "633 nm": 69, "650 nm": 69}, "permittivity_at_633_nm": {"ε1": -13, "ε2": 22}, "interband_ε2": {"0.5 eV": 101, "0.75 eV": 102, "1 eV": 54, "1.25 eV": 38, "1.5 eV": 31, "2 eV": 21, "3 eV": 14, "5 eV": 5.6}, "plasmonic_quality_−ε1/ε2_at_633_nm": 0.61, "colour_CIELAB": {"L*": 84, "a*": 2, "b*": 4, "C*": 5}, "sunlight_absorbed_by_an_opaque_piece_percent": 30, "daylight_through_a_10_nm_film_percent": 22, "width_of_hyperbolic_range_eV": 0.0, "absorption_of_a_small_sphere_in_water_um2_per_um3": {"400 to 700 nm": 14, "700 to 1350 nm": 3.4}, "mean_interband_ε2_from_800_to_2500_nm": 65}, "ground_state": {"method": "r²SCAN", "program": "dft", "energy_above_hull_meV_per_atom": 30, "magnetic_order": "none"}, "notes_on_the_results": {"notes": ["The free electrons' plasma energy is 4.09 eV (4.4 across c and 3.4 along c). The plasmon is given for light polarised across c, where the crystal conducts best. With the transitions between bands, the lowest plasmon lies at 8.02 eV, where that polarisation's ε₁ rises through zero and ε₂, with the free electrons' part, is 1.9.", "For light polarised across c, the ε₂ of the transitions between bands is already over 1 at 0.3 eV, the lowest energy that is looked at, so no onset is given. A clear window, in which it stays under 1 just above the plasmon, is looked for only where the plasmon lies under 5 eV.", "At 633 nm, depending on the polarisation, it reflects 70% across c and 67% along c, a contrast of 2 points by the unrounded values.", "The absorption of a small sphere of it in water has no strong, clear peak between 0.5 and 5 eV, but rises to 94 μm² per μm³ by 5 eV. The sphere's plasmon needs ε₁ near −3.5 and a small ε₂."]}, "run_times": {"this_property": ["r²SCAN single point with independent-particle optics (16 atoms, 256 k-points, 128-point k-mesh for the optics, 281 bands, k·p interpolation between the k-points): 6.7 min on 4 vCPUs (Intel Xeon)."]}}